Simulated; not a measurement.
{"formula": "Zn3(PO4)2", "space_group": "P2_1/c", "property": "pair of antisites", "of": {"defect": "O and P on each other's sites", "ends_as": "another defect, in which an exchanged atom lies far from the site that it was given", "charge": 0}, "method": {"name": "r²SCAN supercell, relaxed in a fixed cell", "program": "dft", "known_error": "It wasn't checked against measurement; in our tests larger cells changed it by up to 0.52 eV, and may change it by more where the two atoms aren't neighbours or leave their sites."}, "notes": ["Two nearby atoms of unlike elements, from among O and P, were exchanged in a supercell of 104 atoms that repeats every 11.3 Å, and all atoms were relaxed in the fixed cell.", "Only the neutral defect was calculated, though in a crystal with a gap a charged one may cost less.", "An element's sites are numbered in the order in which the structure lists them.", "The remaining notes are on the crystal's structure and ground state.", "The gap in r²SCAN is typically 20 to 30% too narrow, by our tests."], "caution": "Some of these results are doubtful; see the notes after them.", "values": {"energy_to_exchange_two_nearby_atoms_eV": 11.97}, "structure": {"cell": {"a": 5.042, "b": 8.426, "c": 8.656, "beta": 119.97}, "sites": [["Zn", "2a", 0, 0, 0], ["Zn", "4e", 0.0419, 0.1386, 0.6187], ["P", "4e", 0.3367, 0.6912, 0.3046], ["O", "4e", 0.184, 0.6425, 0.7487], ["O", "4e", 0.1923, 0.5794, 0.1411], ["O", "4e", 0.2753, 0.6315, 0.4503], ["O", "4e", 0.3167, 0.1976, 0.1261]], "relaxed_in": "r²SCAN", "starting_structure": "a calculated one from the Materials Project"}, "ground_state": {"method": "r²SCAN", "program": "dft", "energy_above_hull_meV_per_atom": 0, "magnetic_order": "none"}, "notes_on_the_results": {"notes": ["The cheapest pair that stays exchanged is O3–P (3.28 Å), whose exchange takes 11.97 eV.", "The exchanged P ends 1.5 Å and the exchanged O ends 0.8 Å from the site that it was given, so the energy is that of what the swap turns into, and not of a plain pair of antisites. The distances that shorten by 0.4 Å or more, to under 3.6 Å, are 1 O–P from 3.09 to 1.55 Å, 1 O–P from 2.84 to 1.59 Å, 1 O–Zn from 2.39 to 1.96 Å, 1 P–Zn from 3.60 to 2.49 Å, 1 O–Zn from 3.60 to 2.26 Å, 1 O–P from 3.28 to 2.41 Å and 23 more, which may include new bonds. In all, 1 Zn, 4 O and 1 P move by 0.8 to 1.5 Å.", "The crystal's gap in r²SCAN is 4.30 eV, and the swap leaves 4.0 electrons in it, about 1.1 eV above the valence band.", "A learned potential (PET-OMat) gave DFT its first guesses, and found no other low minimum by pushing the atoms around this pair, leaving aside any in which it goes back. Also relaxed: O2–P (3.86 Å), 2.94 eV higher. O4–P (1.54 Å), O3–P (1.53 Å), O2–P (1.55 Å), O1–P (1.56 Å) and O1–P (3.88 Å) don't count, since on relaxing one of the two atoms goes back to its own site. But the exchange of O4–P (1.54 Å) then leaves another defect, with an atom of O 1.3 Å from the nearest O site. That takes only about 5.7 eV, on the relaxation's k-points and with no further check, so the crystal may disorder more easily than its swap suggests. Further pairs were relaxed only with that potential, which puts O2–P (4.11 Å), O2–P (4.28 Å), O2–P (4.39 Å) and 6 more higher, though it can misrank them. The relaxation kept any symmetry that the pair has, which may be all that stops its atoms from going back."]}, "run_times": {"this_property": ["The learned potential PET-OMat, relaxations of a supercell with an antisite pair, 2 runs (104 atoms): 2.3 min (4 defect positions) and 4.7 min (12 defect positions) on 16 vCPUs (AMD EPYC).", "r²SCAN relaxation in a fixed cell, 10 runs (104 atoms, 9 k-points): from 60 s (6 steps) to 9.0 min (spin-polarised, 26 steps) on 16 vCPUs (AMD EPYC), summing to 38 min.", "r²SCAN single point, 15 runs: from 9 s (26 atoms, 72 k-points) to 77 s (104 atoms, 9 k-points, spin-polarised) on 16 vCPUs (AMD EPYC), summing to 15 min.", "r²SCAN single point (26 atoms, 36 k-points): 12 s on 4 vCPUs (AMD EPYC).", "Together these used 16 vCPU-hours.", "Its runs, timed or not, include those on the perfect crystal."]}}